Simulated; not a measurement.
{"formula": "C6H10AuCl", "space_group": "P4_1", "property": "orbital make-up of the electronic states", "method": {"name": "r²SCAN+rVV10, with Löwdin's projections of the states", "program": "our DFT code", "known_error": "In our tests on 61 crystals, our DFT code and VASP agreed within 0.05 eV on a centre and 1 point on a share nine times in ten, but another choice of orbitals often changes a share by 10 to 60% of itself, and typically moves a centre by 0.1 eV, or by 0.3 for an early metal's d and 0.7 for a metal's p."}, "notes": ["Our DFT code projects the states on free atoms' orbitals, made orthogonal by Löwdin's method, and our own script averages over energy, so counts and shares are approximate.", "A shell's centre is the mean energy of the middle 80% of its filled states, over all its element's atoms, and its marks are the means around their 10% and 90% points. Its count includes its share of the bonds, so a formally empty shell has one too.", "Energies are from the valence-band top, and states are counted down to −12 eV, or −17 for C 2p and Cl 3p. A shell may have gaps between its marks, so its centre is a mean and needn't be a level. Weight in a distant band can pull a mark far out, and the centre too.", "The shares of the highest filled and the lowest empty state are means over any states that are degenerate with them. Those within 0.3 eV can differ, since a flatter band nearby can outweigh that state.", "The rest of the states lies in shells that aren't named, such as most elements' outer s, or in no orbital, as between the atoms. Most metals' empty p shells aren't projected on, so their neighbours' counts and shares take in part of that weight.", "These states are calculated without spin–orbit coupling, which would split Au 5d.", "The remaining notes are on the crystal's structure and ground state.", "In a crystal of molecules, the gap in r²SCAN+rVV10 was typically 35 to 45% narrower than by G₀W₀ in our tests.", "With spin–orbit coupling a gap in r²SCAN+rVV10 is usually too narrow, so it needn't be nearer the real one than the gap without."], "values": {"filled_shells": {"Au 5d": {"electrons_per_atom": 9.4, "centre_eV": -2.62, "lower_mark_eV": -4.4, "upper_mark_eV": -0.8}, "C 2p": {"electrons_per_atom": 3.2, "centre_eV": null, "lower_mark_eV": null, "upper_mark_eV": -2.0}, "H 1s": {"electrons_per_atom": 0.7, "centre_eV": -5.22, "lower_mark_eV": -10.7, "upper_mark_eV": -2.8}, "Cl 3p": {"electrons_per_atom": 5.6, "centre_eV": -2.02, "lower_mark_eV": -4.3, "upper_mark_eV": -0.6}}, "shares_within_0.3_eV_of_the_valence_band_top_percent": {"Au 5d": 49, "C 2p": 16, "Cl 3p": 14, "H 1s": 2, "the rest": 20}, "shares_within_0.3_eV_of_the_conduction_band_bottom_percent": {"C 2p": 43, "H 1s": 8, "Au 5d": 7, "Cl 3p": 4, "the rest": 38}, "shares_of_the_highest_filled_state_percent": {"Au 5d": 50, "Cl 3p": 14, "C 2p": 14, "H 1s": 1, "the rest": 20}, "shares_of_the_lowest_empty_state_percent": {"C 2p": 43, "H 1s": 8, "Au 5d": 7, "Cl 3p": 4, "the rest": 37}}, "structure": {"cell": {"a": 8.27, "c": 10.984}, "sites": [["Au", "4a", 0.0865, 0.1106, -0.0025], ["C", "4a", 0.024, 0.6684, 0.7777], ["C", "4a", 0.0821, 0.236, 0.3132], ["C", "4a", 0.1271, 0.5304, 0.7483], ["C", "4a", 0.1696, 0.7688, 0.1145], ["C", "4a", 0.2671, 0.5125, 0.8382], ["C", "4a", 0.3031, 0.6575, 0.1616], ["H", "4a", 0.0518, 0.4218, 0.7509], ["H", "4a", 0.0872, 0.8003, 0.1888], ["H", "4a", 0.0958, 0.7083, 0.0451], ["H", "4a", 0.1712, 0.5445, 0.655], ["H", "4a", 0.2215, 0.4776, 0.9276], ["H", "4a", 0.2485, 0.5485, 0.1995], ["H", "4a", 0.2829, 0.3721, 0.4833], ["H", "4a", 0.3329, 0.6261, 0.847], ["H", "4a", 0.3499, 0.4188, 0.8066], ["H", "4a", 0.377, 0.386, 0.3389], ["Cl", "4a", 0.1191, 0.7217, 0.4393]], "relaxed_in": "r²SCAN+rVV10", "starting_structure": "a measured one from the Crystallography Open Database"}, "ground_state": {"method": "r²SCAN+rVV10", "program": "our DFT code", "energy_above_hull_meV_per_atom": 158, "magnetic_order": "none"}, "notes_on_the_results": {"notes": ["Part of C 2p lies far down, among the s bands, which pull its lower mark down to −10.4 eV, and can pull its centre too, which comes out at −5.08 eV, so neither is given as a value.", "The remaining notes are on the crystal's structure and ground state.", "Its volume ends 5% smaller than in the measured structure from which it began. The calculation leaves out thermal and zero-point expansion."]}, "run_times": {"this_property": ["Our DFT code, r²SCAN+rVV10 single point with density of states (72 atoms, 3×3×3 k-mesh, 245-point k-mesh for the density of states): 3.0 min on 16 vCPUs (Intel Xeon)."]}}